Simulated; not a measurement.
{"formula": "CsIClF", "space_group": "R3m", "property": "refractive index and optical absorption", "method": {"name": "r²SCAN+rVV10 by independent particles, moved to HSE06's gap, without excitons, local fields, phonons or spin–orbit coupling", "program": "dft", "known_error": "In our tests on 54 crystals with direct gaps over 1.2 eV, it missed the refractive index measured below the gap by 3% on average, while Abbe numbers were about a quarter too high, and absorption near the edge was often only half the measured."}, "notes": ["Local fields, which are strong in a molecule or a molecular ion, would lower the index most along its bonds, and can halve the birefringence. If p, d or f levels of I form a band edge, spin–orbit coupling mixes them, which can brighten a weak or forbidden transition, though not one that parity forbids, and can shrink the spread between polarisations.", "The onsets share the error of HSE06's gap. In our tests on 150 semiconductors to which it gave 1 to 4 eV, HSE06 missed the measured gap by 0.3 eV on average, and was up to about 1 eV too narrow in ionic ones.", "Coordinates of k are in the reciprocal axes of the conventional cell.", "The remaining notes are on the crystal's structure and ground state.", "The gap of a halide in r²SCAN+rVV10 is typically 25 to 35% too narrow, by our tests.", "With spin–orbit coupling a gap in r²SCAN+rVV10 is usually too narrow, so it needn't be nearer the real one than the gap without."], "caution": "Some of these results are doubtful; see the notes after them.", "structure": {"cell": {"a": 6.191, "c": 11.202}, "sites": [["Cs", "3a", 0, 0, 0], ["I", "3a", 0, 0, 0.4638], ["Cl", "3a", 0, 0, 0.69], ["F", "3a", 0, 0, 0.2762]], "relaxed_in": "r²SCAN+rVV10", "starting_structure": "a calculated one from the Open Quantum Materials Database"}, "values": {"refractive_index_at_long_wavelengths": 1.8, "electronic_permittivity": 3.25, "refractive_index_at_589_nm": 1.85, "refractive_index_at_589_nm_by_polarisation": {"across c": 1.68, "along c": 2.14}, "birefringence_at_long_wavelengths": 0.408, "birefringence_at_589_nm": 0.457, "abbe_number": 27, "onset_of_direct_absorption_at_1_per_μm_eV": 3.97, "onset_above_band_gap_eV": 0.25, "onset_of_direct_absorption_at_10_per_μm_eV": 5.92, "direct_absorption_at_589_nm_per_μm": 0, "efficiency_of_an_ideal_solar_cell_0.5_μm_thick_by_direct_absorption_percent": 0.0}, "ground_state": {"method": "r²SCAN+rVV10", "program": "dft", "energy_above_hull_meV_per_atom": 51, "magnetic_order": "none"}, "notes_on_the_results": {"notes": ["Every transition is moved up by 0.91 eV, which makes the least direct gap 3.91 eV, as in HSE06. The band gap in HSE06 is 3.71 eV, and without phonons nothing is absorbed between the two.", "The transition across r²SCAN+rVV10's least direct gap, at the zone-boundary point k = (0, 0, 1.5), is weak: its Kane energy 2|p|²/m is 0.18 eV, as a mean over polarisations (0.27 across c and 0.00 along c). That is summed over the 2 transitions within about 0.03 eV of the lowest. The first transition at that point whose mean Kane energy is 1 eV or more lies 2.02 eV higher.", "Some polarisation reaches 1 per μm at 3.93 eV, and at 4.07 eV all of them do, a spread of 0.13 eV. By axis, it is first reached at 3.93 eV across c and 4.07 eV along c.", "Up to 11 eV, the mean ε₂, smoothed by 0.1 eV, has peaks of 0.52 at 4.2 eV, 11 at 6.3 eV, 3.0 at 8.2 eV and 2.9 at 9.5 eV.", "Spin–orbit coupling, which is left out, narrows the least direct gap by 0.25 eV, and may move the onsets by as much."]}, "run_times": {"this_property": ["HSE06 single point with band energies (4 atoms, 80 k-points, bands at 2 k-points): 12 s on 16 vCPUs (Intel Xeon).", "r²SCAN+rVV10 single point with independent-particle optics (4 atoms, 175 k-points, 43 bands, k·p interpolation between the k-points): 18 s on 4 vCPUs (AMD EPYC).", "r²SCAN+rVV10 single point with independent-particle optics (4 atoms, 175 k-points, 1 k-point for the optics, 10 empty bands): 22 s on 4 vCPUs (Intel Xeon).", "Together these used 5.9 vCPU-minutes."]}}